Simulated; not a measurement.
{"formula": "TiNbO4", "space_group": "I4_1md", "property": "surface energy and band edges", "of": {"face": "(1 1 0)", "termination": "2 O, with TiNb at 0.95 Å beneath it as cut"}, "method": {"name": "r²SCAN+U (U = 1.4 eV on Ti) on a slab", "program": "dft"}, "notes": ["Those differ slightly, which adds to the error of any difference between the runs, and can by itself fail a check.", "The cut breaks 6.9 Nb–O (2.01 Å) and 6.9 Ti–O (1.99 Å) bonds per nm², for the two new faces together.", "The slab is bare and stoichiometric. A learned potential (PET-OMat) chose its cut and starting positions, from which r²SCAN+U relaxed it, with its middle held.", "The remaining notes are on the crystal's structure and ground state.", "r²SCAN+U can choose the wrong magnetic order, or give one to a crystal that really has none.", "A U can give moments to a compound with one d electron that really has none, as it does the metal SrVO₃, and VO₂, whose ions really pair."], "caution": "Some of these results are doubtful; see the notes after them.", "structure": {"cell": {"a": 6.682, "c": 6.128}, "sites": [["Ti", "4a", 0, 0, 0], ["Nb", "4a", 0, 0, 0.4877], ["O", "8b", 0, 0.1986, 0.7403], ["O", "8b", 0, 0.2029, 0.262]], "relaxed_in": "r²SCAN+U (U = 1.4 eV on Ti)", "starting_structure": "a guess, made by putting other elements into another crystal's structure, and relaxing or resizing it with learned potentials", "slab": {"atoms": 120, "thickness_A": 23.6, "surface_cell": {"a": 5.63, "b": 10.34, "gamma": 84.2}}}, "values": {"surface_energy_J_per_m2": null, "ionisation_energy_eV": null, "electron_affinity_eV": null}, "ground_state": {"method": "r²SCAN+U", "program": "dft", "energy_above_hull_meV_per_atom": 0, "magnetic_order": "antiferromagnetic"}, "notes_on_the_results": {"notes": ["The slab, or the cell that it's set against, may not have kept the crystal's state of spins and orbitals. So its figures are unreliable, and none is given as a value.", "In the slab's middle, the orbitals that have a U started from the crystal's own filling. Near its faces they went on from a thinner slab's, which had started from that too. The free atoms were slightly shaken. Some or all of the outer Ti ions ended in another filling than the crystal's. The outer ions' other fillings weren't searched, and one may lie lower."], "on_the_method": {"known_error": "None applies, since it gives no value."}}, "run_times": {"this_property": ["The learned potential PET-OMat, first guess at the structure, which DFT may not use (24 atoms): 11 s on 4 vCPUs (AMD EPYC).", "The learned potential PET-OMat, screening and relaxations of candidate slabs, 5 runs: from 8 s (at most 96 atoms) to 7.0 min (at most 200 atoms, 5 faces) on 16 vCPUs (AMD EPYC), summing to 18 min.", "r²SCAN+U relaxation in a fixed cell, with its SCF unconverged, 2 runs (spin-polarised, cell with vacuum): 17 min (72 atoms, 12 k-points) and 28 min (96 atoms, 9 k-points) on 16 vCPUs (AMD EPYC).", "r²SCAN+U relaxation in a fixed cell, 3 runs (spin-polarised, cell with vacuum): from 79 min (120 atoms, 4 k-points, 14 steps) to 3.7 h (96 atoms, 9 k-points, 9 steps) on 32 vCPUs (AMD EPYC), summing to 8.2 h.", "r²SCAN+U single point, 11 runs (spin-polarised): from 32 s (24 atoms, 120 k-points) to 9.4 min (144 atoms, 16 k-points, cell with vacuum) on 16 vCPUs (AMD EPYC), summing to 35 min.", "r²SCAN+U single point, 2 runs (192 atoms, 9 k-points, spin-polarised, cell with vacuum): 7.5 to 21 min each on 32 vCPUs (AMD EPYC).", "r²SCAN+U relaxation in a fixed cell, 5 runs (spin-polarised): from 67 s (24 atoms, 120 k-points, 6 steps) to 18 min (144 atoms, 9 k-points, cell with vacuum, 7 steps) on 16 vCPUs (AMD EPYC), summing to 38 min.", "r²SCAN+U relaxation in a fixed cell (192 atoms, 4 k-points, spin-polarised, cell with vacuum, 9 steps): 8.4 min on 32 vCPUs (AMD EPYC).", "r²SCAN+U single point with band energies, 3 runs (spin-polarised): from 18 s (24 atoms, 75 k-points, bands at 1 k-point) to 11 min (144 atoms, 16 k-points, bands at 14 k-points, cell with vacuum) on 16 vCPUs (AMD EPYC), summing to 21 min.", "r²SCAN+U single point with band energies (24 atoms, 30 k-points, bands at 1 k-point, spin-polarised): 29 s on 4 vCPUs (AMD EPYC).", "r²SCAN+U single point with band energies (192 atoms, 9 k-points, bands at 14 k-points, spin-polarised, cell with vacuum): 12 min on 32 vCPUs (AMD EPYC).", "HSE06 single point with band energies (24 atoms, 30 k-points, bands at 5 k-points, spin-polarised): 2.1 min on 16 vCPUs (AMD EPYC).", "HSE06 single point (96 atoms, 4 k-points, spin-polarised, cell with vacuum): 2.0 h on 32 vCPUs (AMD EPYC).", "HSE06 single point, with its SCF unconverged (72 atoms, 6 k-points, spin-polarised, cell with vacuum): 13 min on 16 vCPUs (AMD EPYC).", "HSE06 single point, with its SCF unconverged (120 atoms, 4 k-points, spin-polarised, cell with vacuum): 26 min on 32 vCPUs (AMD EPYC).", "HSE06 single point, unfinished (72 atoms, 6 k-points, spin-polarised, cell with vacuum): 20 h on 16 vCPUs (AMD EPYC).", "HSE06 single point, out of memory (120 atoms, 4 k-points, spin-polarised, cell with vacuum): 58 s on 16 vCPUs (AMD EPYC).", "Together these used 732 vCPU-hours.", "These runs were for 3 cuts of its faces together."]}}